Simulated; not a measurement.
{"formula": "CsKPtBi2", "space_group": "Pmma", "property": "relaxed structure and formation energy", "method": {"name": "r²SCAN+rVV10", "program": "dft"}, "notes": ["A learned potential took the relaxation's first steps, and DFT finished it. No distortion of lower symmetry was looked for, except any that an order of spins or orbitals brings, so the crystal may be unstable against one.", "The values with spin–orbit coupling rest on a further run, with no atom moved. All the others leave it out. In our tests on four compounds of Pb, formation energies lay 0.12 eV per atom below measured enthalpies on average without the coupling, and 0.03 below with it.", "The hull is built from a list of measured and predicted phases of these elements, in the same method. Most of those were relaxed by a learned potential and then loosely by DFT, which in a few left the potential's cell as it was.", "In our tests the cohesive energies of 22 transition metals missed by 0.4 eV per atom on average, and a compound carries its elements' errors in proportion.", "Without spin–orbit coupling, which lowers free atoms of Tl, Pb, Bi and Po, the cohesive energy is too high.", "The formation energy is relative to bcc Cs, bcc K, fcc Pt and rhombohedral Bi.", "Our list of phases has no other structure of this formula, so none was compared.", "Its two gaps alone don't show whether spin–orbit coupling has inverted the bands.", "Without spin–orbit coupling, the gap in r²SCAN+rVV10 of a compound of Pb, Bi or Po can be far wider than the real one, as it is in PbTe and Bi₂Te₃."], "caution": "Some of these results are doubtful; see the notes after them.", "values": {"formation_energy_eV_per_atom": -0.445, "energy_above_hull_meV_per_atom": 7, "cohesive_energy_eV_per_atom": 3.03, "band_gap_eV": 0.17, "gap_is_direct": true, "least_direct_gap_eV": 0.17, "density_g_per_cm3": 7.06, "volume_Å3_per_atom": 36.92, "magnetic_order": "none", "formation_energy_with_spin_orbit_eV_per_atom": -0.408, "band_gap_with_spin_orbit_eV": 0.3, "least_direct_gap_with_spin_orbit_eV": 0.34, "dimensions_of_bonding": 3, "is_polar": false, "nearest_neighbours_Å": {"Pt–Bi": 2.75, "K–Pt": 3.13, "Cs–K": 3.68}, "neighbours": {"Cs": "2 K at 3.68 Å, 8 Bi (2 at 3.92, 4 at 4.03 and 2 at 4.64 Å) and 4 Pt at 4.37 Å", "K": "2 Pt at 3.13 Å (67° apart), 6 Bi (2 at 3.67 and 4 at 3.92 Å) and 2 Cs at 3.68 Å [2 more Bi at 4.40 Å]", "Pt": "4 Bi at 2.75 Å and 2 K at 3.13 Å", "Bi": "2 Pt at 2.75 Å, 1 Bi at 3.02 Å, 3 K (1 at 3.67 and 2 at 3.92 Å) and 4 Cs (1 at 3.92, 2 at 4.03 and 1 at 4.64 Å) [3 more Bi at 4.16 to 4.59 Å]"}, "shortest_distances_of_other_pairs_Å": {"Pt–Pt": 3.44}, "lowest_mixture_of_other_formulas": [{"formula": "Cs2PtBi2", "space_group": "Cmcm", "share_of_atoms": 0.5, "formation_energy_eV_per_atom": -0.48, "structure_is_by_analogy": true}, {"formula": "KPtBi", "space_group": "P2_1/m", "share_of_atoms": 0.3, "formation_energy_eV_per_atom": -0.387, "structure_is_from": "our own calculations"}, {"formula": "KBi", "space_group": "P2_1/c", "share_of_atoms": 0.2, "formation_energy_eV_per_atom": -0.477, "structure_is_from": "the Materials Project"}], "energy_above_that_mixture_meV_per_atom": 7}, "structure": {"cell": {"a": 6.884, "b": 7.175, "c": 7.474}, "sites": [["Cs", "2e", 0.25, 0, 0.2421], ["K", "2f", 0.25, 0.5, 0.3497], ["Pt", "2b", 0, 0.5, 0], ["Bi", "4k", 0.25, 0.2896, 0.797]], "relaxed_in": "r²SCAN+rVV10", "before_relaxation": {"source": "a calculated one from the Alexandria database", "space_group": "Pmma", "cell": {"a": 7.064, "b": 7.447, "c": 7.59}, "sites": [["Cs", "2e", 0.25, 0, 0.2356], ["K", "2f", 0.25, 0.5, 0.351], ["Pt", "2b", 0, 0.5, 0], ["Bi", "4k", 0.25, 0.2944, 0.8028]]}}, "notes_on_the_results": {"notes": ["With a gap as narrow as this crystal's, r²SCAN+rVV10 can put the wrong valley lowest, as it does in Ge.", "No moments survive from a start with parallel spins.", "The band gap is direct, at the zone-boundary point k = (0, 0.5, 0.5). Here k is in the reciprocal axes of the conventional cell."], "on_the_method": {"known_error": "On compounds with a large volume per atom in our tests, it missed measured formation enthalpies by 0.06 eV per atom and volumes by 1.7% on average. Its competing phases and elements may have used any of our builds. Put on one zero, their energies agreed within 0.13 meV per atom in nine of ten, but about one magnetic run in fifty ended in another state."}}, "run_times": {"relaxation_and_ground_state": ["The learned potential PET-MAD, first guess at the structure, which DFT may not use (10 atoms): 8 s on 4 vCPUs (AMD EPYC).", "r²SCAN+rVV10 single point, 5 runs (10 atoms): from 11 s (36 k-points, light settings) to 29 s (128 k-points) on 4 vCPUs (Intel Xeon), summing to 89 s.", "r²SCAN+rVV10 relaxation, 2 runs (10 atoms): 14 s (54 k-points, 7 steps) and 47 s (120 k-points, 4 steps) on 16 vCPUs (Intel Xeon).", "r²SCAN+rVV10 single point with band energies (10 atoms, 72 k-points, bands at 93 k-points): 19 s on 16 vCPUs (Intel Xeon).", "r²SCAN+rVV10 single point with band energies (10 atoms, 72 k-points, bands at 20 k-points): 25 s on 4 vCPUs (Intel Xeon).", "r²SCAN+rVV10+SOC single point with band energies, 2 runs (10 atoms, 36 k-points): 15 s (bands at 12 k-points) and 26 s (with a search for the band edges over many further k-points) on 16 vCPUs (Intel Xeon).", "Together these used 40 vCPU-minutes."]}}